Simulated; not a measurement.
{"formula": "Cu2CoBr5", "space_group": "Cm", "property": "electric field gradients and quadrupole couplings", "method": {"name": "r²SCAN+U+rVV10 (U = 2.3 eV on Co)", "program": "dft", "known_error": "In our tests on 74 crystals, none a known magnet or with a U, 83 quadrupole couplings lay typically 10% from the measured ones, but small ones can be far off, and in four salts with nearly degenerate d orbitals Fe's Mössbauer splittings were mostly 1.6 to 3 times too large."}, "notes": ["The gradients are for atoms at rest. Vzz is the tensor's principal value of largest size. A coupling is the size of eQVzz/h, for the isotope's tabulated quadrupole moment Q (Stone, IAEA, INDC(NDS)-0833, 2021). A site's number counts its element's sites in the structure's order.", "The gradients are those of the magnetic state, whose order, uneven filling of the orbitals or slight distortion can give a site a gradient or an asymmetry that the structure's symmetry forbids. Where it makes a site's atoms differ, the largest is given. An NQR line leaves out the hyperfine field of that order, which would split it.", "The remaining notes are on the crystal's structure and ground state.", "r²SCAN binds monovalent Cu in halides too weakly against divalent Cu and the metal, by 0.3 to 0.5 eV for each Cu atom in our tests against measurement. So it makes the real CuCl, CuBr and CuI unstable, and halides with less Cu too stable.", "r²SCAN+U+rVV10 can choose the wrong magnetic order, or give one to a crystal that really has none."], "caution": "The crystal's structure or ground state is in some doubt; see the notes after the results.", "structure": {"cell": {"a": 11.485, "b": 7.378, "c": 6.274, "beta": 120.05}, "sites": [["Cu", "4b", 0, 0.3086, 0], ["Co", "2a", -0.0727, 0, 0.4125], ["Br", "2a", -0.0549, 0, 0.8196], ["Br", "2a", 0.3485, 0, 0.6844], ["Br", "2a", 0.7012, 0, 0.06], ["Br", "4b", 0.0455, 0.2641, 0.4081]], "relaxed_in": "r²SCAN+U+rVV10 (U = 2.3 eV on Co)", "starting_structure": "a calculated one from the Alexandria database"}, "values": {"sites": {"Cu": {"Vzz_1e21_V_per_m2": -5.44, "asymmetry": 0.54, "Vzz_axis": "at 87° to its shortest bond (to Br)", "isotope": "63Cu", "quadrupole_coupling_size_MHz": 28.9, "highest_NQR_line_MHz": 15.1}, "Co": {"Vzz_1e21_V_per_m2": 1.04, "asymmetry": 0.2, "isotope": "59Co", "quadrupole_coupling_size_MHz": 10.5, "highest_NQR_line_MHz": 2.25}, "Br1": {"Vzz_1e21_V_per_m2": -26.2, "asymmetry": 0.56, "isotope": "79Br", "quadrupole_coupling_size_MHz": 196, "highest_NQR_line_MHz": 103}, "Br2": {"Vzz_1e21_V_per_m2": -25.2, "asymmetry": 0.26, "isotope": "79Br", "quadrupole_coupling_size_MHz": 188, "highest_NQR_line_MHz": 95.0}, "Br3": {"Vzz_1e21_V_per_m2": 23.2, "asymmetry": 0.25, "isotope": "79Br", "quadrupole_coupling_size_MHz": 173, "highest_NQR_line_MHz": 87.6}, "Br4": {"Vzz_1e21_V_per_m2": -20.1, "asymmetry": 0.73, "isotope": "79Br", "quadrupole_coupling_size_MHz": 150, "highest_NQR_line_MHz": 81.4}}}, "ground_state": {"method": "r²SCAN+U+rVV10", "program": "dft", "energy_above_hull_meV_per_atom": 105, "magnetic_order": "ferrimagnetic", "kind_of_order_is_decided_in_this_method": false}, "notes_on_the_results": {"notes": ["By Löwdin's projections, Cu's d orbitals hold 9.67 electrons, and dxy + dx²−y² − (dxz + dyz)/2 − dz² is −0.20, with z along the axis of Vzz. These counts move charge from anions to cations, so they compare only between sites with like neighbours, and to about 0.03 electron. A positive imbalance makes Vzz more positive, but uneven p orbitals, which aren't counted, often outweigh it.", "At Co, Br1, Br2, Br3 and Br4, a coarser mesh of k-points may change the gradient by up to a quarter, or by 0.04 × 10²¹ V/m² where it is small.", "The remaining notes are on the crystal's structure and ground state.", "The crystal's relaxation moved far from the starting structure.", "The crystal's strongest bonds, judged by their lengths, formed layers before its relaxation, and now form a three-dimensional network.", "The magnetic order is undecided, since the lowest states are too close to rank with confidence.", "The electrons with a U may settle in several states, and this is the lowest that a search found in this cell.", "The crystal comes out as a metal with its U, which suits insulators: a U favours moments, and an order of charges or orbitals that would open a gap can be missed."]}, "run_times": {"this_property": ["r²SCAN+U+rVV10 single point with electric field gradients, 2 runs (8 atoms, spin-polarised): 2.4 min (810 k-points) and 5.7 min (1,728 k-points) on 16 vCPUs (Intel Xeon).", "r²SCAN+U+rVV10 single point (8 atoms, 392 k-points, spin-polarised): 1.8 min on 16 vCPUs (Intel Xeon).", "Together these used 2.6 vCPU-hours."]}}